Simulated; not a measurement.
{"step": "cyclo[C(CH(CH3)2)CH(O)CHC(CH3)CHCH]* + O* → cyclo[C(CH(CH3)2)CH(O)CHC(CH2)CHCH]* + OH*", "face": "Ru(0001)", "about": "Part of a network of reactions for the thermal atomic layer deposition of Ru on itself. The slab was cut from the crystal at rev-vdW-DF2's lattice (a = 2.711, c = 4.276 Å), and is 6.4 Å thick, with its lowest 50% of atoms held. In rev-vdW-DF2's tests of this slab with Cl, CO and an adatom, a finer k-mesh than the energies' moved an energy of adsorption by up to 0.01 eV (0.5%), a wider cell (where the site was the same) by 0.01 eV (0.6%), and more held layers by 0.07 eV (3.3%), where the percentages are of those energies' mean size.", "method": "Plane-wave PAW DFT in our DFT code. rev-vdW-DF2 made the structures and vibrations, from starts that learned potentials proposed, and r²SCAN+rVV10, optB88-vdW and RPBE are single points on those structures. optB88-vdW is close kin to rev-vdW-DF2, so their agreement shows little, and RPBE has no dispersion, so it binds large fragments too weakly. A star marks what is adsorbed. Each fragment is alone in its cell on a clean face, where a film that grows is crowded and rough. Energies are electronic, with no zero-point energy unless they say so. The slab is Ru100, with its lowest 50 atoms held, in a cell of 1.59 nm² by 25 Å, with a dipole correction. Its k-mesh is 2×2 shifted for structures and 3×3 shifted for energies, which are extrapolated from a Gaussian smearing of 0.2 eV. Each energy had a search for lower electronic states. rev-vdW-DF2's also tested for a magnet, and the other methods have spin only where it found one. Wavenumbers are with the slab held still, so by the reduced mass the stretch of a bond to one of its atoms is too low, by up to about half where that atom is much the lighter. Reactants and products are each at their lowest found, and apart, from runs that aren't among those timed here. Atoms count as bonded within 1.22 times the sum of their covalent radii plus 0.1 Å, and hollows of different stacking aren't told apart.", "search": "The learned potential PET-MAD began 18 scans and 40 guesses with the bonds half made, and refined the lowest, which it also tried at 24 other places. Another learned potential climbed from 32 copies of the lowest tops. DFT tried 4 of the lowest paths, and a lower one may exist. Moves between sites and conformers are taken to be faster than the step. One calculator jumped between all these structures, which is the likely cause of any warning on its trajectory's energy.", "known_errors": ["Against 15 barriers of small molecules on Ru, Rh, Ir and NiAl, derived from measurements (three are those of functionals that match molecular beams, one of them RPBE), the mean absolute error was 0.41 eV (46% of the mean size) in rev-vdW-DF2, 0.50 (55%) in r²SCAN+rVV10, 0.35 (39%) in optB88-vdW and 0.16 (18%) in RPBE. On average rev-vdW-DF2 put the 7 from the gas 0.56 eV (77%) too low, the 5 splittings on the surface 0.29 eV (31%) too low and the 3 recombinations 0.28 eV (22%) too high. In rev-vdW-DF2, 29 differences between them of over 0.2 eV (0.87 on average) were 58% off, and 86% had the right sign. So rev-vdW-DF2 missed our pass mark (0.2 eV and 25%, with differences under 50% off and 85% right in sign). RPBE met it. Trends between faces are barely tested. No measured case had a halogen, a precursor or a large ligand, or was on Mo or a silicide.", "A random 162 steps were searched again on PET-MAD alone, about three times as hard and from another seed. In rev-vdW-DF2 its top was over 0.1 eV lower (about 14% of a typical barrier) in 24, and that much higher in 11. Only 10 of the lower ones were converged saddles that lead to the products, and those were at most 0.5 eV lower.", "As a test of the program alone, VASP made r²SCAN+rVV10 single points on the same structures for 1099 steps of smaller fragments without spin. Its barriers differed from our DFT code's by a mean 0.004 eV (0.6% of their mean size), and by at most 0.03."], "outcome": "The top is a saddle that was converged on DFT's forces, with a negative curvature along its mode. DFT relaxations from its two sides gave the structures before and after it. Those could stop at 0.05 eV/Å, so either may be a shelf and no true minimum.", "top_above_the_reactants_eV": {"rev-vdW-DF2": 1.25, "r²SCAN+rVV10": 1.38, "optB88-vdW": 1.3, "RPBE": 1.29, "range": "0.13 eV, 10% of their mean size (0.13 eV without RPBE)"}, "reaction_energy_eV": {"rev-vdW-DF2": 0.1, "r²SCAN+rVV10": 0.13, "optB88-vdW": 0.12, "RPBE": 0.13, "range": "0.03 eV, 25% of their mean size (0.03 eV without RPBE)", "signs": "agree"}, "rates": {"about": "By transition-state theory, at kT/h over the highest in free energy of the top and the two sides, with no tunnelling, diffusion or count of equivalent paths. Where two fragments meet, a constant is per site, and is to be multiplied by both coverages. The adsorbate's atoms vibrate harmonically on a rigid slab, with imaginary modes and those under 50 cm⁻¹ raised to that, which understates the entropy of what is loosely bound.", "°C": [200, 300, 400], "forward": {"rev-vdW-DF2_zero_point_change_to_the_top_eV": -0.13, "rev-vdW-DF2_prefactor_over_the_top_at_300_°C_per_s": "6.5e+12", "log10_rate_constant_per_s": {"rev-vdW-DF2": [0.8, 3.0, 4.5], "r²SCAN+rVV10": [-0.5, 1.8, 3.5], "optB88-vdW": [0.3, 2.5, 4.1], "RPBE": [0.5, 2.7, 4.2], "range": [1.3, 1.2, 1.0], "range_without_RPBE": [1.3, 1.2, 1.0]}}, "backward": {"rev-vdW-DF2_zero_point_change_to_the_top_eV": -0.12, "rev-vdW-DF2_prefactor_over_the_top_at_300_°C_per_s": "5.4e+12", "log10_rate_constant_per_s": {"rev-vdW-DF2": [1.7, 3.6, 5.0], "r²SCAN+rVV10": [0.7, 2.8, 4.3], "optB88-vdW": [1.4, 3.4, 4.8], "RPBE": [1.7, 3.6, 5.0], "range": [1.0, 0.8, 0.7], "range_without_RPBE": [1.0, 0.8, 0.7]}}}, "in_rev-vdW-DF2": {"apart": {"cyclo[C(CH(CH3)2)CH(O)CHC(CH3)CHCH]*": "H to 1 Ru; C to 1 Ru (×5); O to 1 Ru", "O*": "O to 3 Ru", "cyclo[C(CH(CH3)2)CH(O)CHC(CH2)CHCH]*": "C to 1 Ru (×5); O to 1 Ru", "OH*": "O to 3 Ru"}, "along_the_path": {"before": {"eV_against_the_top_on_the_structures_mesh": -0.88, "parting_C1–H2_Å": 1.15, "forming_H2–O26_Å": 2.84, "bonded": "H to 1 Ru; C to 1 Ru (×5); O to 1 Ru; O to 3 Ru"}, "top": {"eV_against_the_top_on_the_structures_mesh": 0.0, "parting_C1–H2_Å": 1.38, "forming_H2–O26_Å": 1.37, "bonded": "C to 1 Ru (×5); H to 1 Ru; O to 1 Ru; O to 2 Ru"}, "after": {"eV_against_the_top_on_the_structures_mesh": -1.09, "parting_C1–H2_Å": 3.46, "forming_H2–O26_Å": 0.97, "bonded": "C to 1 Ru (×5); O to 1 Ru; O to 3 Ru"}}, "at_the_top": {"bonds_to_the_slab_Å": {"C1–Ru(s)": [2.36], "H2–Ru(s)": [1.93], "C6–Ru(s)": [2.14], "C8–Ru(s)": [2.38], "C10–Ru(s)": [2.17], "O23–Ru(s)": [1.97], "C24–Ru(s)": [2.15], "O26–Ru(s)": [2.01, 2.01]}, "own_bonds_Å": {"C1–H2": 1.38, "C1–C5": 1.48, "C5–C6": 1.45, "C6–C8": 1.45, "C8–C10": 1.44, "C10–C11": 1.53, "C11–C13": 1.54, "C11–C17": 1.52, "C10–C21": 1.54, "C21–O23": 1.42, "C5–C24": 1.44, "C21–C24": 1.53}, "bader_charge_e": -1.52, "bader_charges_e": {"C1": -0.22, "C5": -0.06, "C6": -0.12, "C8": -0.14, "C10": -0.11, "C11": 0.07, "C13": 0.02, "C17": 0.03, "C21": 0.53, "O23": -0.95, "C24": -0.13, "O26": -0.9}, "work_function_eV": {"clean": 5.29, "with_it": 4.49}, "d_band_centre_of_the_bonded_atoms_when_clean_eV": -1.46, "largest_move_of_a_slab_atom_Å": 0.12, "wavenumbers_cm-1": "1374i 71 79 105 114 144 180 197 211 219 245 295 313 320 344 351 397 404 433 442 461 489 519 549 565 592 612 623 694 763 775 832 854 875 888 906 930 938 952 967 973 1019 1042 1070 1096 1136 1151 1164 1204 1227 1252 1255 1270 1294 1327 1346 1350 1370 1373 1381 1385 1407 1441 1442 1445 2680 2725 2787 2882 2938 2938 2966 2990 3003 3008 3014 3023 3037", "structure_Å": "C1 0.00 0.00 2.40; H2 -0.05 -1.21 1.72; H3 -0.91 -0.26 2.96; H4 0.90 -0.32 2.95; C5 0.05 1.46 2.13; C6 -1.20 2.21 2.11; H7 -2.07 1.76 2.58; C8 -1.13 3.66 2.03; H9 -2.08 4.18 2.26; C10 0.08 4.43 2.21; C11 -0.12 5.76 2.95; H12 -0.93 6.30 2.41; C13 -0.63 5.52 4.39; H14 -1.57 4.94 4.39; H15 0.11 4.96 4.98; H16 -0.82 6.47 4.89; C17 1.10 6.66 3.01; H18 1.58 6.86 2.01; H19 0.84 7.64 3.43; H20 1.92 6.21 3.59; C21 1.36 3.65 2.56; H22 1.50 3.68 3.67; O23 2.52 4.26 2.02; C24 1.30 2.18 2.13; H25 2.15 1.61 2.52; O26 -0.07 -2.56 1.51; Ru(s) -0.06 -0.25 0.05; Ru(s) -1.44 2.07 -0.01; Ru(s) -0.09 4.46 0.05; Ru(s) 2.63 4.41 0.06; Ru(s) 1.31 2.05 -0.01; Ru(s) -1.47 -2.69 0.08; Ru(s) 1.33 -2.69 0.07"}}, "notes": ["Whatever has over nine atoms other than H is in a wider cell than the rest. Each energy is taken against its own cell's clean slab."], "run_times": ["a search for a fragment's poses with the learned potential PET-MAD (125 atoms): 1,096 s on 16 vCPUs (AMD EPYC).", "a search for a step's saddles with the learned potential PET-MAD (126 atoms): 1,617 s on 16 vCPUs (AMD EPYC).", "rev-vdW-DF2 search for a saddle and its ends in our DFT code, with the learned potential PET-MAD choosing the steps, 2 runs (126 atoms): 1,544 to 2,750 s each on 16 vCPUs (AMD EPYC).", "rev-vdW-DF2 relaxation of a slab in our DFT code (100 atoms): 82 s on 16 vCPUs (AMD EPYC).", "rev-vdW-DF2 single point on a slab in our DFT code, with a search for lower electronic states, 3 runs (100 to 126 atoms): 47 to 1,223 s each on 16 vCPUs (AMD EPYC).", "r²SCAN+rVV10 single point on a slab in our DFT code, with a search for lower electronic states, 2 runs (100 to 126 atoms): 266 to 455 s each on 16 vCPUs (AMD EPYC).", "optB88-vdW single point on a slab in our DFT code, with a search for lower electronic states, 2 runs (100 to 126 atoms): 78 to 176 s each on 16 vCPUs (AMD EPYC).", "RPBE single point on a slab in our DFT code, with a search for lower electronic states, 2 runs (100 to 126 atoms): 54 to 136 s each on 16 vCPUs (AMD EPYC).", "searches for saddles and their ends with a learned potential, and not DFT (126 atoms): 20 s on one shared H100.", "rev-vdW-DF2 force constants of an adsorbate by finite differences in our DFT code, 5 runs (126 atoms): 1,480 to 1,898 s each on 16 vCPUs (AMD EPYC)."]}